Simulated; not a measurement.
{"formula": "CaRhF6", "space_group": "R-3", "property": "Bader charges", "method": {"name": "r²SCAN, with Bader's analysis of the density", "program": "our DFT code", "known_error": "In our tests on over 100 crystals, our DFT code's and VASP's mean charges of an element differed by 0.01 e in the median, and by about 0.3 e at most, in perchlorates, where our DFT code's match a calculation with all the electrons."}, "notes": ["A Bader charge is not an oxidation state: in a salt it's usually smaller, and in an alloy it also counts how the atoms share the space.", "Our own script averages the atoms' charges, and gives any maximum of the density on a bond between two like atoms of a non-metal or metalloid to those atoms.", "The remaining notes are on the crystal's structure and ground state.", "r²SCAN can choose the wrong magnetic order, or give one to a crystal that really has none."], "caution": "The crystal's structure or ground state is in some doubt; see the notes after the results.", "structure": {"cell": {"a": 5.253, "c": 14.627}, "sites": [["Ca", "3a", 0, 0, 0], ["Rh", "3b", 0, 0, 0.5], ["F", "18f", -0.0042, 0.2928, 0.4231]], "relaxed_in": "r²SCAN", "starting_structure": "a calculated one from the Materials Project"}, "values": {"mean_charges_e": {"Ca": 1.72, "Rh": 2.06, "F": -0.63}, "mean_basin_volumes_Å3": {"Ca": 12.1, "Rh": 10.4, "F": 15.6}}, "ground_state": {"method": "r²SCAN", "program": "our DFT code", "energy_above_hull_meV_per_atom": 0, "magnetic_order": "ferromagnetic", "kind_of_order_is_decided_in_this_method": false}, "notes_on_the_results": {"notes": ["The remaining notes are on the crystal's structure and ground state.", "Learned potentials relaxed some other structures of this formula and put them higher, and DFT didn't calculate them, so one may still be lower.", "The magnetic order is undecided, since the lowest states are too close to rank with confidence.", "The gap depends on the order: in r²SCAN and on the same k-points, another state, with opposed spins and no net moment, has a gap that is 0.12 eV wider.", "Without a U, the gap in r²SCAN of a compound with moments on an open d shell can be several times too narrow.", "The ground state leaves out spin–orbit coupling, which is strong on Rh, and can change or remove the moments, and with them the order and any gap."]}, "run_times": {"this_property": ["Our DFT code, r²SCAN single point with Bader charges (8 atoms, 400 k-points, spin-polarised): 38 s on 4 vCPUs (Intel Xeon)."]}}